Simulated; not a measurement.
{"formula": "MgC2", "space_group": "P4_2/mnm", "property": "Seebeck coefficient against doping and temperature", "of": {"carriers": "holes"}, "method": {"name": "Boltzmann equation at a constant relaxation time, on r²SCAN's bands with spin–orbit coupling", "program": "The DFT code and BoltzTraP2 26.3.1"}, "notes": ["BoltzTraP2 interpolated the bands from 225 k-points that symmetry leaves distinct, and misses further points near the edges by about 1 meV.", "Each mass is that of one parabolic band with as many holes and the same conductivity or Seebeck coefficient.", "The values without an axis are for grains of all orientations side by side.", "While one sign of carrier conducts, the coefficient depends on how the relaxation time changes with energy, and not on its length. The second set of values has scattering in proportion to the density of states, which in doped crystals missed measurements by more, nearly always falling short, and sometimes had the wrong sign.", "Doping only moves the Fermi level in the static crystal's bands, which is crude at 10²¹ per cm³. Phonon drag and polarons are left out, and whether the crystal can be so doped or so heated isn't calculated.", "The remaining notes are on the crystal's structure and ground state.", "The gap in r²SCAN is typically 20 to 30% too narrow, by our tests."], "caution": "Some of these results are doubtful; see the notes after them.", "values": {"net_doping_per_cm3": [1e+18, 1e+19, 1e+20, 1e+21], "seebeck_coefficient_microvolt_per_K": {"300 K": [682, 485, 293, 141], "600 K": [802, 604, 407, 221], "900 K": [855, 657, 459, 264]}, "seebeck_coefficient_with_scattering_by_density_of_states_microvolt_per_K": {"300 K": [594, 396, 205, 66], "600 K": [709, 511, 315, 141], "900 K": [778, 580, 383, 196]}, "seebeck_coefficient_by_axis_microvolt_per_K": {"a": {"300 K": [692, 495, 304, 148], "600 K": [811, 613, 416, 228], "900 K": [862, 664, 466, 271]}, "c": {"300 K": [669, 472, 280, 130], "600 K": [788, 589, 393, 208], "900 K": [842, 644, 446, 253]}}, "conductivity_over_relaxation_time_1e18_per_ohm_m_s": {"300 K": [0.019, 0.19, 1.9, 18], "600 K": [0.017, 0.17, 1.6, 16], "900 K": [0.014, 0.14, 1.4, 14]}, "conductivity_over_relaxation_time_by_axis_1e18_per_ohm_m_s": {"a": {"300 K": [0.016, 0.16, 1.6, 16], "600 K": [0.015, 0.15, 1.5, 15], "900 K": [0.013, 0.13, 1.3, 13]}, "c": {"300 K": [0.025, 0.25, 2.5, 21], "600 K": [0.02, 0.2, 1.9, 18], "900 K": [0.016, 0.16, 1.6, 15]}}, "fermi_level_below_the_valence_band_top_eV": {"300 K": [-0.13, -0.07, -0.01, 0.08], "600 K": [-0.34, -0.22, -0.1, 0.03], "900 K": [-0.57, -0.39, -0.21, -0.03]}, "conductivity_mass_in_electron_masses": {"300 K": [1.5, 1.5, 1.5, 1.6], "600 K": [1.7, 1.7, 1.7, 1.8], "900 K": [2.0, 2.0, 2.0, 2.0]}, "seebeck_mass_in_electron_masses": {"300 K": [4.3, 4.3, 4.5, 5.6], "600 K": [5.4, 5.4, 5.5, 5.7], "900 K": [5.5, 5.5, 5.5, 5.5]}, "highest_power_factor_over_relaxation_time_1e10_W_per_m_K2_s": {"300 K": 35, "600 K": 77, "900 K": 96}, "doping_at_that_power_factor_per_cm3": {"300 K": 1e+21, "600 K": 1e+21, "900 K": 1e+21}, "seebeck_coefficient_at_that_power_factor_microvolt_per_K": {"300 K": 141, "600 K": 221, "900 K": 264}, "gap_of_these_bands_eV": 2.91}, "structure": {"cell": {"a": 3.936, "c": 4.935}, "sites": [["Mg", "2a", 0, 0, 0], ["C", "4f", 0.3882, 0.3882, 0]], "relaxed_in": "r²SCAN", "starting_structure": "a calculated one from the Materials Project"}, "ground_state": {"method": "r²SCAN", "program": "dft", "energy_above_hull_meV_per_atom": 310, "magnetic_order": "none"}, "notes_on_the_results": {"notes": ["The bands have a gap of 2.91 eV, against a gap of 2.90 eV without spin–orbit coupling.", "Within 0.3 eV of their top, the valence bands have maxima at A (one valley, shared by 2 bands), at a point near k = (0.24, 0.24, 0) (4 valleys, 0.06 eV lower) and at a point near k = (0, 0, 0.36) (2 valleys, 0.24 eV lower). Here k is in the reciprocal axes of the conventional cell. Valleys with a barrier of under 15 meV between them count as one.", "The highest power factor is sought among the dopings of 10¹⁷ to 10²¹ per cm³ that give the coefficient the carriers' own sign, and leave the Fermi level within 0.5 eV of the gap. At 300, 600 and 900 K it is still rising at one of those limits."], "on_the_method": {"known_error": "In our only tests with gaps over 1 eV in r²SCAN, on three oxides and TiCoSb, whose gaps reach 2.2 eV, it fell short of all 14 measured coefficients, typically by a third."}}, "run_times": {"this_property": ["r²SCAN+SOC single point with band energies, 2 runs (6 atoms, 108 k-points): 8 s (bands at 46 k-points) and 10 s (bands at 60 k-points) on 4 vCPUs (AMD EPYC).", "r²SCAN+SOC single point with band energies (6 atoms, 108 k-points, bands at 159 k-points): 9 s on 16 vCPUs (AMD EPYC).", "BoltzTraP2, band interpolation and Boltzmann transport (6 atoms, 5 bands, 225 irreducible k-points): 5 s on 4 vCPUs (Intel Xeon).", "BoltzTraP2, band interpolation and search for valleys (6 atoms, 5 bands, 225 irreducible k-points): 3 s on 4 vCPUs (Intel Xeon).", "Together these used 4.1 vCPU-minutes."]}}